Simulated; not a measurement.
{"material": "amorphous Sb₂₄Si₁₁Se₃₆.₄Te₂₈.₆", "family": "chalcogenide glasses", "design": {"Ge": 0, "As": 0, "Sb": 24, "Si": 11, "Ga": 0, "chalcogens": {"Se": 56, "Te": 44}}, "nominal_atomic_percent": {"Sb": 24, "Si": 11, "Se": 36.4, "Te": 28.6}, "method": "One small cell of this glass, which a learned potential quenched from the melt. r²SCAN-D3 in the DFT code relaxed the atoms without spin, in a cell whose volume the potential had set, and HSE06 was run on the result. A gap lies between a cell's highest filled and lowest empty levels at Γ. The gap without tail states leaves about four orbitals per hundred atoms out of each band. The formation energy is from the elements' crystals, with no correction. The quench is many orders of magnitude faster than any real melt's, and the glass has no hydrogen or pores, so a deposited film may be denser or lighter. This composition may crystallise or unmix when it is really melted. In tests r²SCAN-D3 lowered the potential's resting cells by 20 to 75 meV/atom, so the potential's structures are approximate. No glass with Sb and without Ge was compared with measurements. In such selenides this potential has given Sb four Se at 2.72 Å, where measured Ge–Ga–Sb–Se glasses have three at 2.58 Å, so this network may be its artefact.", "check_against_measurements": "None of these values has been checked against measurements.", "atoms_in_the_cell": {"Sb": 20, "Se": 30, "Si": 9, "Te": 24}, "shows_crystalline_order": false, "formation_energy_ev_per_atom": -0.154, "relaxation": {"converged": true, "steps": 12, "energy_change_ev": -1.983, "largest_force_left_ev_per_angstrom": 0.045}, "structure_from_the_learned_potential": {"cubic_cell_side_angstrom": 14.069, "positions_angstrom": {"Sb": [[0.649, 14.027, 6.869], [3.025, 8.542, 12.56], [4.732, 2.086, 6.06], [12.999, 0.743, 2.914], [7.454, 5.165, 7.515], [11.121, 7.902, 13.933], [13.072, 6.882, 10.348], [5.549, 10.907, 6.997], [11.642, 10.424, 9.837], [6.6, 7.969, 4.944], [8.911, 1.948, 5.184], [1.489, 5.69, 0.73], [5.986, 2.271, 0.13], [9.746, 3.855, 12.518], [5.376, 9.132, 1.511], [1.1, 3.615, 4.713], [4.194, 12.699, 13.271], [13.54, 10.812, 5.71], [6.964, 12.664, 3.957], [10.346, 13.024, 0.279]], "Se": [[10.069, 11.11, 11.825], [9.36, 7.141, 1.788], [11.146, 2.133, 6.665], [14.027, 8.039, 8.12], [3.446, 13.217, 9.535], [7.27, 0.01, 13.737], [8.035, 5.863, 12.572], [3.258, 2.769, 8.187], [1.701, 0.754, 4.537], [9.802, 11.614, 8.283], [7.625, 10.453, 5.383], [1.008, 6.33, 5.171], [11.435, 6.092, 6.03], [6.046, 5.604, 1.628], [0.476, 11.27, 3.35], [12.452, 13.167, 5.901], [9.741, 4.621, 9.019], [8.846, 13.387, 5.579], [4.92, 13.006, 5.6], [5.764, 1.992, 10.933], [1.687, 12.102, 12.656], [9.24, 0.546, 10.593], [7.658, 7.796, 7.281], [10.438, 0.522, 2.403], [5.555, 9.093, 13.015], [1.645, 11.628, 6.844], [13.532, 4.289, 8.141], [6.711, 12.241, 10.475], [12.66, 11.698, 0.35], [9.175, 3.49, 0.966]], "Si": [[13.582, 6.211, 6.851], [3.774, 1.381, 9.888], [8.991, 12.349, 10.249], [7.139, 0.199, 11.448], [1.58, 13.51, 10.878], [8.188, 5.534, 0.742], [11.328, 4.268, 7.42], [6.485, 4.379, 3.533], [12.696, 10.53, 2.276]], "Te": [[4.264, 11.72, 1.841], [11.797, 1.118, 12.72], [12.102, 5.324, 13.193], [5.803, 5.652, 9.864], [1.816, 1.92, 11.406], [10.475, 7.825, 9.812], [13.422, 13.305, 9.804], [2.819, 3.921, 2.462], [3.191, 5.711, 12.545], [13.006, 8.043, 1.949], [3.692, 6.767, 8.568], [13.949, 1.446, 0.282], [2.643, 8.166, 1.72], [10.609, 10.596, 3.694], [4.068, 9.122, 5.442], [13.661, 9.057, 12.013], [8.741, 4.999, 4.451], [6.338, 1.896, 3.046], [3.551, 9.219, 9.727], [12.762, 3.538, 3.292], [3.474, 1.067, 0.452], [4.924, 5.018, 5.438], [8.777, 10.867, 1.661], [7.172, 1.989, 7.472]]}}, "structure_relaxed_by_dft": {"cubic_cell_side_angstrom": 14.069, "positions_angstrom": {"Sb": [[0.489, 0.341, 6.798], [3.166, 8.569, 12.436], [4.726, 1.752, 5.869], [13.2, 0.534, 2.904], [7.228, 5.235, 7.126], [11.273, 7.904, 13.706], [13.309, 6.806, 10.333], [5.462, 11.272, 7.013], [11.823, 10.208, 9.891], [6.114, 8.125, 5.003], [9.039, 1.974, 4.959], [1.601, 5.813, 0.802], [5.944, 2.177, 0.139], [9.762, 4.024, 12.327], [5.324, 8.837, 1.565], [1.224, 3.703, 4.744], [4.349, 12.497, 13.515], [13.167, 11.034, 6.167], [7.131, 12.74, 3.758], [10.549, 13.031, 0.381]], "Se": [[10.254, 11.07, 11.834], [9.26, 7.253, 1.612], [11.21, 2.363, 6.43], [0.189, 8.097, 8.072], [3.438, 13.062, 9.843], [7.384, 0.032, 13.667], [8.051, 5.984, 12.404], [3.269, 2.303, 8.017], [1.695, 0.771, 4.515], [9.781, 11.274, 8.291], [7.419, 10.603, 5.345], [0.971, 6.442, 4.99], [11.422, 6.409, 5.955], [5.989, 5.517, 1.468], [0.388, 10.682, 3.915], [12.318, 13.454, 5.814], [9.502, 4.643, 8.699], [8.881, 13.473, 5.491], [4.58, 13.168, 5.465], [5.906, 1.851, 10.779], [1.794, 12.044, 12.941], [9.25, 0.395, 10.362], [7.279, 7.946, 7.263], [10.589, 0.677, 2.284], [5.693, 8.969, 13.082], [1.192, 11.933, 7.395], [13.429, 4.442, 7.965], [6.808, 12.005, 10.634], [12.74, 11.622, 0.8], [9.102, 3.54, 0.744]], "Si": [[13.602, 6.406, 6.715], [3.797, 1.252, 9.949], [9.087, 12.152, 10.199], [7.238, 0.043, 11.355], [1.62, 13.516, 11.224], [8.159, 5.63, 0.586], [11.219, 4.496, 7.217], [6.494, 4.556, 3.509], [12.66, 10.202, 2.594]], "Te": [[4.291, 11.455, 2.048], [12.415, 0.901, 12.487], [12.181, 5.301, 13.078], [5.639, 5.281, 9.617], [1.952, 1.983, 11.46], [10.677, 7.661, 9.843], [13.361, 13.285, 10.313], [2.966, 3.988, 2.524], [3.09, 5.703, 12.453], [12.948, 7.784, 1.926], [3.456, 6.494, 8.632], [13.75, 2.14, 0.554], [2.512, 8.349, 1.688], [10.546, 10.28, 3.991], [3.721, 9.465, 5.712], [13.749, 8.976, 12.063], [8.659, 5.355, 4.44], [6.401, 2.048, 3.004], [3.783, 9.027, 9.628], [12.918, 3.376, 3.222], [3.56, 0.817, 0.673], [4.774, 5.225, 5.309], [8.857, 10.994, 1.949], [7.226, 2.166, 7.212]]}}, "run_times": ["a learned potential's quench at 0.5 K/ps in LAMMPS, 4 melts to a run, 4 runs (399 to 401 atoms): 4,521 to 5,922 s each on 4 vCPUs (AMD EPYC).", "a learned potential's quench of 6 small cells in LAMMPS (82 atoms): 234 s on 4 vCPUs (AMD EPYC).", "r²SCAN-D3 relaxation, 6 runs (77 to 83 atoms): 145 to 567 s each on 16 vCPUs (AMD EPYC, Intel Xeon).", "r²SCAN-D3 single point, 6 runs (77 to 83 atoms): 10 to 20 s each on 16 vCPUs (AMD EPYC, Intel Xeon).", "HSE06 single point, 6 runs (77 to 83 atoms): 29 to 60 s each on 16 vCPUs (AMD EPYC, Intel Xeon)."]}